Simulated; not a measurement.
{"step": "Al(CH3)2Cl* → Al(CH3)Cl* + CH3*", "face": "θ-CuAl₂(001)", "about": "Part of a network of reactions for the thermal atomic layer deposition of CuAl2 on itself. The slab was cut from the crystal at rev-vdW-DF2's lattice (a = 6.044, c = 4.870 Å), and is 7.1 Å thick, with its lowest 55% of atoms held and Al outermost. In rev-vdW-DF2 it had the lowest surface energy of 29 endings of 9 low-index faces that aren't polar, each in its smallest cell, at chemical potentials midway between those of the film's equilibria with its two neighbouring solids. In rev-vdW-DF2's tests of this slab with Cl, CO and an adatom, a finer k-mesh than the energies' moved an energy of adsorption by up to 0.07 eV (5.8%), a wider cell (where the site was the same) by 0.02 eV (1.8%), and more held layers by 0.10 eV (8.0%), where the percentages are of those energies' mean size. The film is taken to be this form of the crystal, though it may grow in another, or be amorphous.", "method": "Plane-wave PAW DFT in our DFT code. rev-vdW-DF2 made the structures and vibrations, from starts that learned potentials proposed, and r²SCAN+rVV10, optB88-vdW and RPBE are single points on those structures. optB88-vdW is close kin to rev-vdW-DF2, so their agreement shows little, and RPBE has no dispersion, so it binds large fragments too weakly. A star marks what is adsorbed. Each fragment is alone in its cell on a clean face, where a film that grows is crowded and rough. Energies are electronic, with no zero-point energy unless they say so. The slab is Al64Cu24, with its lowest 48 atoms held, in a cell of 1.46 nm² by 25 Å, with a dipole correction. Its k-mesh is 3×3 for structures and 3×3 for energies, which are extrapolated from a Gaussian smearing of 0.2 eV. Each energy had a search for lower electronic states. rev-vdW-DF2's also tested for a magnet, and the other methods have spin only where it found one. Wavenumbers are with the slab held still, so by the reduced mass the stretch of a bond to one of its atoms is too low, by up to about half where that atom is much the lighter. Reactants and products are each at their lowest found, and apart, from runs that aren't among those timed here. For a metal complex that any cycle doses, a whole silane, H2, O2, O3 and N2O, that is only among the forms in which it lands from the gas. Free molecules and solids were relaxed in rev-vdW-DF2 too, in cells and meshes of their own, and each method has one cutoff for them and the slab. Atoms count as bonded within 1.22 times the sum of their covalent radii plus 0.1 Å, and hollows of different stacking aren't told apart.", "search": "The learned potential PET-MAD began 18 scans and 40 guesses with the bonds half made, and refined the lowest, which it also tried at 24 other places. Another learned potential climbed from 32 copies of the lowest tops. DFT tried 3 of the lowest paths, and a lower one may exist. Moves between sites and conformers are taken to be faster than the step. One calculator jumped between all these structures, which is the likely cause of any warning on its trajectory's energy.", "known_errors": ["Against 15 barriers of small molecules on Ru, Rh, Ir and NiAl, derived from measurements (three are those of functionals that match molecular beams, one of them RPBE), the mean absolute error was 0.41 eV (46% of the mean size) in rev-vdW-DF2, 0.50 (55%) in r²SCAN+rVV10, 0.35 (39%) in optB88-vdW and 0.16 (18%) in RPBE. On average rev-vdW-DF2 put the 7 from the gas 0.56 eV (77%) too low, the 5 splittings on the surface 0.29 eV (31%) too low and the 3 recombinations 0.28 eV (22%) too high. In rev-vdW-DF2, 29 differences between them of over 0.2 eV (0.87 on average) were 58% off, and 86% had the right sign. So rev-vdW-DF2 missed our pass mark (0.2 eV and 25%, with differences under 50% off and 85% right in sign). RPBE met it. Trends between faces are barely tested. No measured case had a halogen, a precursor or a large ligand, or was on Mo or a silicide.", "In all 26 whole reactions that were checked against tabulated enthalpies (of metal halides, carbonyls and RuO₄), all four methods put the way from the gaseous precursor to the film too far uphill, by a mean 1.6 to 1.9 eV a molecule (47% to 57% of the mean size). Their spread doesn't show this error, and how it's shared among the steps is unknown.", "A random 162 steps were searched again on PET-MAD alone, about three times as hard and from another seed. In rev-vdW-DF2 its top was over 0.1 eV lower (about 14% of a typical barrier) in 24, and that much higher in 11. Only 10 of the lower ones were converged saddles that lead to the products, and those were at most 0.5 eV lower.", "As a test of the program alone, VASP made r²SCAN+rVV10 single points on the same structures for 1099 steps of smaller fragments without spin. Its barriers differed from our DFT code's by a mean 0.004 eV (0.6% of their mean size), and by at most 0.03."], "outcome": "The top is a saddle that was converged on DFT's forces, with a negative curvature along its mode. DFT relaxations from its two sides gave the structures before and after it. Those could stop at 0.05 eV/Å, so either may be a shelf and no true minimum.", "top_above_the_reactants_eV": {"rev-vdW-DF2": 0.34, "r²SCAN+rVV10": 0.31, "optB88-vdW": 0.4, "RPBE": 0.44, "range": "0.13 eV, 35% of their mean size (0.09 eV without RPBE)"}, "top_above_the_free_molecule_eV": {"rev-vdW-DF2": -0.98, "r²SCAN+rVV10": -1.14, "optB88-vdW": -0.99, "RPBE": -0.13, "range": "1.01 eV, 125% of their mean size (0.16 eV without RPBE)", "signs": "agree"}, "reaction_energy_eV": {"rev-vdW-DF2": -0.08, "r²SCAN+rVV10": 0.03, "optB88-vdW": -0.15, "RPBE": -0.21, "range": "0.24 eV, 204% of their mean size (0.18 eV without RPBE)", "signs": "too near zero to tell"}, "rates": {"about": "By transition-state theory, at kT/h over the highest in free energy of the top and the two sides, with no tunnelling, diffusion or count of equivalent paths. Where two fragments meet, a constant is per site, and is to be multiplied by both coverages. The adsorbate's atoms vibrate harmonically on a rigid slab, with imaginary modes and those under 50 cm⁻¹ raised to that, which understates the entropy of what is loosely bound.", "°C": [200, 300, 400], "forward": {"rev-vdW-DF2_zero_point_change_to_the_top_eV": 0.0, "rev-vdW-DF2_prefactor_over_the_top_at_300_°C_per_s": "6.7e+11", "log10_rate_constant_per_s": {"rev-vdW-DF2": [8.2, 8.8, 9.3], "r²SCAN+rVV10": [8.6, 9.2, 9.6], "optB88-vdW": [7.6, 8.4, 8.9], "RPBE": [7.2, 8.0, 8.5], "range": [1.4, 1.2, 1.1], "range_without_RPBE": [1.0, 0.8, 0.7]}}, "backward": {"rev-vdW-DF2_zero_point_change_to_the_top_eV": 0.0, "rev-vdW-DF2_prefactor_over_the_top_at_300_°C_per_s": "4.8e+11", "log10_rate_constant_per_s": {"rev-vdW-DF2": [7.2, 8.0, 8.5], "r²SCAN+rVV10": [8.7, 9.2, 9.6], "optB88-vdW": [5.9, 6.9, 7.6], "RPBE": [4.7, 5.9, 6.8], "range": [4.0, 3.3, 2.8], "range_without_RPBE": [2.8, 2.3, 2.0]}}, "from_the_gas": {"about": "Of an ideal gas that is trapped at every collision, and then either leaves or takes this step, on 15 sites a nm².", "collisions_per_site_and_s_at_10_Pa": [8400.0, 7600.0, 7000.0], "log10_chance_per_collision": {"rev-vdW-DF2": [0.0, 0.0, 0.0], "r²SCAN+rVV10": [0.0, 0.0, 0.0], "optB88-vdW": [0.0, 0.0, 0.0], "RPBE": [-4.6, -4.7, -4.7], "range": [4.6, 4.7, 4.7], "range_without_RPBE": [0.0, 0.0, 0.0]}}}, "in_rev-vdW-DF2": {"apart": {"Al(CH3)2Cl*": "Al to 2 Al; Cl to 1 Al", "Al(CH3)Cl*": "Al to 2 Al; Cl to 1 Al", "CH3*": "C to 1 Al"}, "along_the_path": {"before": {"eV_against_the_top_on_the_structures_mesh": -0.11, "parting_Al1–C6_Å": 2.12, "bonded": "Al to 3 Al and 1 Cu; C to 1 Al; Cl to 1 Al"}, "top": {"eV_against_the_top_on_the_structures_mesh": 0.0, "parting_Al1–C6_Å": 2.71, "bonded": "Al to 4 Al and 1 Cu; C to 1 Al; Cl to 1 Al"}, "after": {"eV_against_the_top_on_the_structures_mesh": -0.04, "parting_Al1–C6_Å": 3.28, "bonded": "Al to 4 Al and 1 Cu; C to 1 Al; Cl to 1 Al"}}, "at_the_top": {"bonds_to_the_slab_Å": {"Al1–Cu(s)": [2.48], "Al1–Al(s)": [2.83, 2.83, 2.9, 2.98], "C6–Al(s)": [2.06], "Cl10–Al(s)": [2.41]}, "own_bonds_Å": {"Al1–C2": 1.97, "Al1–Cl10": 2.34}, "bader_charge_e": -0.6, "bader_charges_e": {"Al1": 1.72, "C2": -0.7, "C6": -0.77, "Cl10": -0.88}, "work_function_eV": {"clean": 4.06, "with_it": 4.14}, "d_band_centre_of_the_bonded_atoms_when_clean_eV": -3.8, "largest_move_of_a_slab_atom_Å": 0.51, "wavenumbers_cm-1": "94i 67 79 89 105 117 146 158 180 186 223 301 411 569 607 646 652 663 1161 1164 1384 1390 1394 1401 2899 2927 2979 3009 3016 3029", "structure_Å": "Al1 0.00 0.00 1.68; C2 1.01 0.66 3.24; H3 1.60 1.56 3.01; H4 0.32 0.90 4.07; H5 1.70 -0.12 3.58; C6 -2.12 1.52 2.42; H7 -1.36 2.24 2.74; H8 -3.10 2.03 2.48; H9 -2.17 0.69 3.13; Cl10 -1.22 -1.81 2.53; Cu(s) -0.24 -0.10 -0.78; Al(s) 0.70 2.19 -0.08; Al(s) 1.99 -1.17 0.04; Al(s) -2.28 1.08 0.41; Al(s) -1.21 -2.27 0.16"}}, "run_times": ["a search for a fragment's poses with the learned potential PET-MAD (98 atoms): 1,244 s on 16 vCPUs (AMD EPYC).", "a search for a step's saddles with the learned potential PET-MAD (98 atoms): 958 s on 16 vCPUs (AMD EPYC).", "rev-vdW-DF2 search for a saddle and its ends in our DFT code, with the learned potential PET-MAD choosing the steps, 2 runs (98 atoms): 768 to 934 s each on 16 vCPUs (AMD EPYC).", "rev-vdW-DF2 relaxation of a slab in our DFT code (88 atoms): 45 s on 16 vCPUs (AMD EPYC).", "rev-vdW-DF2 single point on a slab in our DFT code, with a search for lower electronic states, 3 runs (88 to 98 atoms): 29 to 260 s each on 16 vCPUs (AMD EPYC).", "r²SCAN+rVV10 single point on a slab in our DFT code, with a search for lower electronic states, 2 runs (88 to 98 atoms): 112 to 190 s each on 16 vCPUs (AMD EPYC).", "optB88-vdW single point on a slab in our DFT code, with a search for lower electronic states, 2 runs (88 to 98 atoms): 32 to 68 s each on 16 vCPUs (AMD EPYC).", "RPBE single point on a slab in our DFT code, with a search for lower electronic states, 2 runs (88 to 98 atoms): 34 to 56 s each on 16 vCPUs (AMD EPYC).", "searches for saddles and their ends with a learned potential, and not DFT (98 atoms): 28 s on one shared H100.", "rev-vdW-DF2 force constants of an adsorbate by finite differences in our DFT code, 2 runs (98 atoms): 860 to 1,017 s each on 16 vCPUs (AMD EPYC)."]}